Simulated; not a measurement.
{"formula": "CuAuZnAl", "space_group": "F-43m", "property": "optical response and colour of a metal", "method": {"name": "r²SCAN", "program": "dft", "known_error": "In our tests on 21 metals, its reflectance near 633 nm missed the measured one by 4 percentage points in the median, but by 19 to 28 in copper, TiN and AuAl₂, and in an earlier test by 38 in VN."}, "notes": ["The spectrum is that of independent particles, without local fields or spin–orbit coupling. The free electrons' damping isn't calculated, but taken as 0.1 eV. The transitions between bands are smeared by 0.1 eV, and their lifetimes, which would smooth peaks and dips, are left out.", "A reflectance is a flat surface's at normal incidence, and the colour is that of its mirror reflection in daylight. They and ε are means over polarisations. The film is free-standing and has that mean ε, and the sunlight is AM1.5G. The sphere is far smaller than the wavelength, and a value for a range is a mean over photon energy.", "r²SCAN puts the filled d bands of Cu and Au too high, so any transitions from them begin too low, in a true metal by some tenths of an eV.", "The lowest plasmon is taken as the first energy at which ε₁ rises through zero with an ε₂ under 2, or under 5 if that zero is sharp. The strongest peak of energy loss can lie far higher. Over 8 eV ε₁ often grazes zero, so the plasmon can be many eV wide, and another zero could have counted. Its energy hasn't been tested against measurement."], "structure": {"cell": {"a": 6.116}, "sites": [["Cu", "4a", 0, 0, 0], ["Au", "4b", 0.5, 0.5, 0.5], ["Zn", "4c", 0.25, 0.25, 0.25], ["Al", "4d", 0.75, 0.75, 0.75]], "relaxed_in": "r²SCAN", "starting_structure": "a calculated one from the Open Quantum Materials Database"}, "values": {"unscreened_plasma_energy_of_free_electrons_eV": 8.34, "lowest_plasmon_eV": 14.43, "interband_onset_eV": null, "reflectance_percent": {"450 nm": 65, "550 nm": 65, "633 nm": 64, "650 nm": 63}, "permittivity_at_633_nm": {"ε1": -7.1, "ε2": 27}, "interband_ε2": {"0.5 eV": 23, "0.75 eV": 12, "1 eV": 4.6, "1.25 eV": 2.2, "1.5 eV": 13, "2 eV": 26, "3 eV": 14, "5 eV": 4.7}, "plasmonic_quality_−ε1/ε2_at_633_nm": 0.27, "colour_CIELAB": {"L*": 84, "a*": -1, "b*": 0, "C*": 1}, "sunlight_absorbed_by_an_opaque_piece_percent": 28, "daylight_through_a_10_nm_film_percent": 17, "absorption_of_a_small_sphere_in_water_um2_per_um3": {"400 to 700 nm": 12, "700 to 1350 nm": 5.2}, "mean_interband_ε2_from_800_to_2500_nm": 8.9}, "ground_state": {"method": "r²SCAN", "program": "dft", "energy_above_hull_meV_per_atom": 73, "magnetic_order": "none"}, "notes_on_the_results": {"notes": ["The mean ε₁ first rises through zero at 1.50 eV, but with an ε₂ of 15 that is too damped to count as a plasmon. The lowest zero that is sharp, or has little loss, is the plasmon at 14.43 eV.", "Up to 8 eV, the mean ε₂ of the transitions between bands has a local peak of 26 at 1.9 eV. It is already over 1 at 0.3 eV, the lowest energy that is looked at, so no onset is given. A clear window, in which it stays under 1 just above the plasmon, is looked for only where the plasmon lies under 5 eV.", "Between 0.5 and 5 eV, a small sphere of it in water absorbs with its most prominent peak at 1.42 eV, where its cross-section for each volume is 16 μm² per μm³ and ε is −5.7 + 9.2i. By 5 eV that cross-section has risen further, to 110. The sphere's plasmon needs ε₁ near −3.5 and a small ε₂."]}, "run_times": {"this_property": ["r²SCAN single point with independent-particle optics (4 atoms, 1,024 k-points, 46 bands, k·p interpolation between the k-points): 21 s on 4 vCPUs (AMD EPYC)."]}}